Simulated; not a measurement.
{"formula": "CuAlTe2", "space_group": "I-42d", "property": "relaxed structure and ground state", "method": {"name": "PBE", "program": "VASP 6.6.1", "in_general": "The crystal is relaxed with density functional theory in VASP, a plane-wave PAW code, using PBE, a GGA functional, with spin. DFT starts from a learned potential's guess (PET-MAD or PET-OMat) where that lies near the starting structure, and from the starting structure too where the guess goes far. A few collinear magnetic orders are tried wherever a moment survives, and the relaxation keeps the starting symmetry unless such an order lowers it. All this is at 0 K, for perfectly ordered crystals, without zero-point energy, spin–orbit coupling, a Hubbard U or long-range dispersion forces. VASP gives the energies, forces and stresses, and our own optimiser moves the atoms and the cell, with the stress corrected for the finite cutoff.", "caveats": ["Spin–orbit coupling, which is left out, may narrow this gap. In our tests on 257 tellurides, pooled over methods from PBE and r²SCAN to hybrids and G₀W₀, it took 0.2 eV off the gap in the median, and up to 0.6."]}, "structure": {"cell": {"a": 6.098, "c": 12.093}, "sites": [["Cu", "4a", 0, 0, 0], ["Al", "4b", 0, 0, 0.5], ["Te", "8d", 0.2414, 0.25, 0.125]], "relaxed_in": "PBE", "starting_structure": "a calculated one from the Materials Project", "before_relaxation": {"space_group": "I-42d", "cell": {"a": 6.035, "c": 12.012}, "sites": [["Cu", "4a", 0, 0, 0], ["Al", "4b", 0, 0, 0.5], ["Te", "8d", 0.2416, 0.25, 0.125]]}}, "values": {"volume_Å3_per_atom": 28.1, "density_g_per_cm3": 5.11, "formation_energy_eV_per_atom": -0.339, "band_gap_eV": 1.0, "least_direct_gap_eV": 1.0, "magnetic_order": "none"}, "measured": ["Measured at an unlisted temperature: a = 5.976 Å and c = 11.804 Å (Hahn et al., Zeitschrift für anorganische und allgemeine Chemie 271, 153, 1953; COD 1542203). The relaxed volume is 6.7% larger. Only the cell is compared, since that entry's coordinates are uncertain."], "notes_on_the_results": {"notes": ["Relaxed CuAlTe₂: space group I-42d, 8 atoms in the primitive cell, 28.10 Å³ per atom, 5.11 g/cm³", "Neighbours: Cu has 4 Te at 2.60 Å [CuTe₄ tetrahedron]. Al has 4 Te at 2.66 Å [AlTe₄ tetrahedron]. Te has 2 Cu at 2.60 Å and 2 Al at 2.66 Å.", "Formation energy: −0.339 eV per atom, from fcc Cu (space group Fm-3m), fcc Al (space group Fm-3m) and trigonal Te (space group P3_121).", "Magnetism: no moments survive from a start with parallel spins.", "Band gap (PBE): 1.00 eV, direct, at Γ. Spin–orbit coupling, which is left out, may narrow this gap. In our tests on 257 tellurides, pooled over methods from PBE and r²SCAN to hybrids and G₀W₀, it took 0.2 eV off the gap in the median, and up to 0.6."]}, "run_times": {"this_calculation": ["VASP, PBE single point, 2 runs (8 atoms): 13 s (3×3×3 k-mesh, spin-polarised, light settings) and 31 s (5×5×5 k-mesh) on 16 vCPUs (AMD EPYC).", "The learned potential PET-OMat, finite-difference Hessian to precondition DFT's relaxation (8 atoms): 13 s on 4 vCPUs (AMD EPYC).", "VASP, PBE relaxation (8 atoms, 3×3×3 k-mesh, 2 steps): 20 s on 16 vCPUs (AMD EPYC).", "VASP, PBE single point with band energies (8 atoms, 75 k-points, bands at 62 k-points): 31 s on 16 vCPUs (AMD EPYC).", "Together these used 26 vCPU-minutes."]}}